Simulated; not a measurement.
{"formula": "Ni2RhCuN", "space_group": "P4/mmm", "property": "a calculation that gave no result", "of": {"calculation": "magnetocrystalline anisotropy", "settings": {"functional": "r2SCAN", "self-consistent": false}}, "method": {"name": "magnetocrystalline anisotropy, for the crystal as relaxed in r²SCAN", "program": "dft"}, "caution": "The crystal's structure or ground state is in some doubt; see the notes after the results.", "structure": {"cell": {"a": 3.72, "c": 3.965}, "sites": [["Ni", "2e", 0, 0.5, 0.5], ["Rh", "1a", 0, 0, 0], ["Cu", "1c", 0.5, 0.5, 0], ["N", "1b", 0, 0, 0.5]], "relaxed_in": "r²SCAN", "starting_structure": "a calculated one from the Alexandria database"}, "ground_state": {"method": "r²SCAN", "program": "dft", "energy_above_hull_meV_per_atom": 75, "magnetic_order": "ferromagnetic", "kind_of_order_is_decided_in_this_method": false}, "notes_on_the_results": {"notes": ["The anisotropy is not settled, since its moments vanish in this functional.", "The remaining notes are on the crystal's structure and ground state.", "The magnetic order is undecided, since the lowest states are too close to rank with confidence. DFT often gives a metal weak moments that the real one lacks, so this one's may not be real."]}, "run_times": {"this_calculation": ["r²SCAN single point with force-theorem magnetic anisotropy, stopped by an error, 3 runs (5 atoms, 686 k-points, spin-polarised): 18 to 45 s each on 16 vCPUs, summing to 82 s."]}}